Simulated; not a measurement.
{"material": "amorphous Ba₀.₇Sr₀.₃O₁ on GaN", "family": "amorphous insulators on GaN and silicon carbide", "design": {"channel": "GaN", "host": "Ba", "guest": "Sr", "share": 0.3, "nitrogen": 0}, "what": "one periodic stack of amorphous Ba₀.₇Sr₀.₃O₁ and GaN(0001), with two interfaces", "formula": "Ba35Ga120Sr15H18N120O59", "method": "Quenched from the melt with the learned potential PET-MAD, and partly relaxed in r²SCAN with the channel's inner planes held. The barriers use this stack's line-up, HSE06 edges for the channel, and dielectric-dependent PBE0 edges for the vibrating glass. The channel is two mirrored halves, whose backs are capped with hydrogen and face each other across a gap.", "check_against_measurements": {"summary": "Barriers for holes were compared with 18 photoemission values from three groups, mostly of simple oxides on GaN. A change of insulator within one group's values was 0.63 eV off, against 1.03 eV for predicting no change, but among the metal oxides alone it was hardly better than predicting no change. Barriers for electrons failed the same check (1.6 eV off, no better than no change), and oxynitrides, the interface's own dipole and the other properties are unchecked.", "properties": {"barrier for holes": {"bar": "missed, with an error in a change of 0.63 eV, where 0.5 was allowed and predicting no change gives 1.03", "least_change_taken_as_resolved": "0.65 eV"}}, "failed": {"barrier for electrons": "an error in a change of 1.63 eV, against a bar of 0.50 and 1.60 for predicting no change"}}, "known_limit": "Against 12 measured cases on GaN and SiC, ten of this method's conduction edges were within about 0.8 eV, as often high as low. MgO's was about 3 eV too low, and that of an oxide of Al and Ti 1.5 eV too high. So a change in the barrier for electrons between insulators was no better than predicting none.", "caveats": ["By our own rule, a cell is partly crystallised if its cations' strongest Bragg peak is over half a perfect crystal's. Glassy ones have 0.15 to 0.4 of it, and some lie between.", "The hybrid's gaps of these glasses can miss those of real films by about 2 eV either way. Silica's is 9.9 eV against a measured 8.9 (Afanas'ev and Stesmans, 2000), and MgO's barriers on GaN are 2.3 eV for holes and 0.1 for electrons, against a measured 1.2 and 2.8 (Supardan and colleagues, 2019)."], "quench_ps": 13.8, "partly_crystallised": false, "strongest_bragg_peak_of_the_cations": 0.206, "barriers_ev": {"electrons": 0.595, "holes": -0.126}, "r2scan_gap_at_one_k_point_ev": 1.52, "largest_force_left_ev_angstrom": 0.043, "structure_from_learned_potential": {"lattice_angstrom": [[9.567, 5.524, 0.0], [-9.567, 5.524, 0.0], [0.0, 0.0, 57.104]], "sites_fractional": [["Ga", 0.9996, 0.4964, 0.4932], ["Ga", 0.1633, 0.8325, 0.4936], ["Ga", 0.9922, 0.0143, 0.4897], ["Ga", 0.1641, 0.3299, 0.4807], ["Ga", 0.3284, 0.6653, 0.4932], ["Ga", 0.331, 0.1618, 0.494], ["Ga", 0.4975, 0.4947, 0.4931], ["Ga", 0.6778, 0.8231, 0.489], ["Ga", 0.5149, 0.0001, 0.4935], ["Ga", 0.6673, 0.3364, 0.4951], ["Ga", 0.8329, 0.6871, 0.4893], ["Ga", 0.8517, 0.1644, 0.4902], ["N", 0.1632, 0.6665, 0.481], ["N", 0.3397, 0.9974, 0.4826], ["N", 0.17, 0.1644, 0.4787], ["N", 0.3326, 0.4996, 0.4802], ["N", 0.5046, 0.8267, 0.4817], ["N", 0.4975, 0.3274, 0.4817], ["N", 0.656, 0.6519, 0.4776], ["N", 0.8243, 0.9935, 0.4769], ["N", 0.6804, 0.1735, 0.4824], ["N", 0.835, 0.51, 0.4829], ["N", 0.0057, 0.8479, 0.4802], ["N", 0.9997, 0.3357, 0.4776], ["Ga", 0.166, 0.6666, 0.4467], ["Ga", 0.3343, 0.9993, 0.4473], ["Ga", 0.168, 0.1628, 0.4444], ["Ga", 0.338, 0.5046, 0.4453], ["Ga", 0.5005, 0.833, 0.4467], ["Ga", 0.4999, 0.3324, 0.4471], ["Ga", 0.6651, 0.6645, 0.4445], ["Ga", 0.832, 0.9993, 0.4439], ["Ga", 0.6679, 0.1679, 0.4471], ["Ga", 0.8327, 0.5005, 0.4472], ["Ga", 0.0019, 0.835, 0.4459], ["Ga", 0.9966, 0.3341, 0.4439], ["N", 0.0, 0.5, 0.4347], ["N", 0.1667, 0.8333, 0.4347], ["N", 0.0, 0.0, 0.4347], ["N", 0.1667, 0.3333, 0.4347], ["N", 0.3333, 0.6667, 0.4347], ["N", 0.3333, 0.1667, 0.4347], ["N", 0.5, 0.5, 0.4347], ["N", 0.6667, 0.8333, 0.4347], ["N", 0.5, 0.0, 0.4347], ["N", 0.6667, 0.3333, 0.4347], ["N", 0.8333, 0.6667, 0.4347], ["N", 0.8333, 0.1667, 0.4347], ["Ga", 0.0, 0.5, 0.4004], ["Ga", 0.1667, 0.8333, 0.4004], ["Ga", 0.0, 0.0, 0.4004], ["Ga", 0.1667, 0.3333, 0.4004], ["Ga", 0.3333, 0.6667, 0.4004], ["Ga", 0.3333, 0.1667, 0.4004], ["Ga", 0.5, 0.5, 0.4004], ["Ga", 0.6667, 0.8333, 0.4004], ["Ga", 0.5, 0.0, 0.4004], ["Ga", 0.6667, 0.3333, 0.4004], ["Ga", 0.8333, 0.6667, 0.4004], ["Ga", 0.8333, 0.1667, 0.4004], ["N", 0.1667, 0.6667, 0.3892], ["N", 0.3333, 1.0, 0.3892], ["N", 0.1667, 0.1667, 0.3892], ["N", 0.3333, 0.5, 0.3892], ["N", 0.5, 0.8333, 0.3892], ["N", 0.5, 0.3333, 0.3892], ["N", 0.6667, 0.6667, 0.3892], ["N", 0.8333, 1.0, 0.3892], ["N", 0.6667, 0.1667, 0.3892], ["N", 0.8333, 0.5, 0.3892], ["N", 0.0, 0.8333, 0.3892], ["N", 1.0, 0.3333, 0.3892], ["Ga", 0.1667, 0.6667, 0.3549], ["Ga", 0.3333, 1.0, 0.3549], ["Ga", 0.1667, 0.1667, 0.3549], ["Ga", 0.3333, 0.5, 0.3549], ["Ga", 0.5, 0.8333, 0.3549], ["Ga", 0.5, 0.3333, 0.3549], ["Ga", 0.6667, 0.6667, 0.3549], ["Ga", 0.8333, 1.0, 0.3549], ["Ga", 0.6667, 0.1667, 0.3549], ["Ga", 0.8333, 0.5, 0.3549], ["Ga", 0.0, 0.8333, 0.3549], ["Ga", 1.0, 0.3333, 0.3549], ["N", 0.0, 0.5, 0.3437], ["N", 0.1667, 0.8333, 0.3437], ["N", 0.0, 0.0, 0.3437], ["N", 0.1667, 0.3333, 0.3437], ["N", 0.3333, 0.6667, 0.3437], ["N", 0.3333, 0.1667, 0.3437], ["N", 0.5, 0.5, 0.3437], ["N", 0.6667, 0.8333, 0.3437], ["N", 0.5, 0.0, 0.3437], ["N", 0.6667, 0.3333, 0.3437], ["N", 0.8333, 0.6667, 0.3437], ["N", 0.8333, 0.1667, 0.3437], ["Ga", 0.0, 0.5, 0.3094], ["Ga", 0.1667, 0.8333, 0.3094], ["Ga", 0.0, 0.0, 0.3094], ["Ga", 0.1667, 0.3333, 0.3094], ["Ga", 0.3333, 0.6667, 0.3094], ["Ga", 0.3333, 0.1667, 0.3094], ["Ga", 0.5, 0.5, 0.3094], ["Ga", 0.6667, 0.8333, 0.3094], ["Ga", 0.5, 0.0, 0.3094], ["Ga", 0.6667, 0.3333, 0.3094], ["Ga", 0.8333, 0.6667, 0.3094], ["Ga", 0.8333, 0.1667, 0.3094], ["N", 0.1667, 0.6667, 0.2982], ["N", 0.3333, 1.0, 0.2982], ["N", 0.1667, 0.1667, 0.2982], ["N", 0.3333, 0.5, 0.2982], ["N", 0.5, 0.8333, 0.2982], ["N", 0.5, 0.3333, 0.2982], ["N", 0.6667, 0.6667, 0.2982], ["N", 0.8333, 1.0, 0.2982], ["N", 0.6667, 0.1667, 0.2982], ["N", 0.8333, 0.5, 0.2982], ["N", 0.0, 0.8333, 0.2982], ["N", 1.0, 0.3333, 0.2982], ["H", 0.3333, 1.0, 0.2803], ["H", 0.1667, 0.1667, 0.2803], ["H", 0.3333, 0.5, 0.2803], ["H", 0.5, 0.8333, 0.2803], ["H", 0.6667, 0.6667, 0.2803], ["H", 0.6667, 0.1667, 0.2803], ["H", 0.8333, 0.5, 0.2803], ["H", 0.0, 0.8333, 0.2803], ["H", 1.0, 0.3333, 0.2803], ["Ga", 0.0035, 0.4959, 0.9977], ["Ga", 0.1731, 0.8271, 0.9981], ["Ga", 0.0013, 0.0022, 0.9959], ["Ga", 0.1749, 0.3391, 0.998], ["Ga", 0.3543, 0.6745, 0.002], ["Ga", 0.3291, 0.163, 0.9981], ["Ga", 0.5008, 0.5015, 0.0079], ["Ga", 0.6448, 0.82, 0.0022], ["Ga", 0.4995, 0.0068, 0.0095], ["Ga", 0.6714, 0.3463, 0.9968], ["Ga", 0.8349, 0.6734, 0.9987], ["Ga", 0.8228, 0.1553, 0.9964], ["N", 0.1747, 0.6611, 0.0103], ["N", 0.3289, 0.0001, 0.012], ["N", 0.1662, 0.1681, 0.0099], ["N", 0.3344, 0.5014, 0.0132], ["N", 0.4999, 0.8431, 0.0156], ["N", 0.4994, 0.3319, 0.0107], ["N", 0.6678, 0.6676, 0.0129], ["N", 0.8245, 0.9892, 0.0091], ["N", 0.6684, 0.1761, 0.0104], ["N", 0.8388, 0.5053, 0.0098], ["N", 0.0073, 0.8369, 0.0094], ["N", 0.9962, 0.3237, 0.009], ["Ga", 0.1666, 0.6657, 0.0448], ["Ga", 0.3288, 0.9994, 0.0464], ["Ga", 0.1658, 0.1667, 0.0443], ["Ga", 0.3306, 0.4991, 0.047], ["Ga", 0.5, 0.8325, 0.0485], ["Ga", 0.5, 0.33, 0.0457], ["Ga", 0.6696, 0.6686, 0.0469], ["Ga", 0.8339, 0.9997, 0.0442], ["Ga", 0.6717, 0.1719, 0.0457], ["Ga", 0.8348, 0.5013, 0.0444], ["Ga", 0.0013, 0.8349, 0.0441], ["Ga", 0.9998, 0.3322, 0.044], ["N", 0.0, 0.5, 0.0567], ["N", 0.1667, 0.8333, 0.0567], ["N", 0.0, 0.0, 0.0567], ["N", 0.1667, 0.3333, 0.0567], ["N", 0.3333, 0.6667, 0.0567], ["N", 0.3333, 0.1667, 0.0567], ["N", 0.5, 0.5, 0.0567], ["N", 0.6667, 0.8333, 0.0567], ["N", 0.5, 0.0, 0.0567], ["N", 0.6667, 0.3333, 0.0567], ["N", 0.8333, 0.6667, 0.0567], ["N", 0.8333, 0.1667, 0.0567], ["Ga", 0.0, 0.5, 0.091], ["Ga", 0.1667, 0.8333, 0.091], ["Ga", 0.0, 0.0, 0.091], ["Ga", 0.1667, 0.3333, 0.091], ["Ga", 0.3333, 0.6667, 0.091], ["Ga", 0.3333, 0.1667, 0.091], ["Ga", 0.5, 0.5, 0.091], ["Ga", 0.6667, 0.8333, 0.091], ["Ga", 0.5, 0.0, 0.091], ["Ga", 0.6667, 0.3333, 0.091], ["Ga", 0.8333, 0.6667, 0.091], ["Ga", 0.8333, 0.1667, 0.091], ["N", 0.1667, 0.6667, 0.1022], ["N", 0.3333, 1.0, 0.1022], ["N", 0.1667, 0.1667, 0.1022], ["N", 0.3333, 0.5, 0.1022], ["N", 0.5, 0.8333, 0.1022], ["N", 0.5, 0.3333, 0.1022], ["N", 0.6667, 0.6667, 0.1022], ["N", 0.8333, 1.0, 0.1022], ["N", 0.6667, 0.1667, 0.1022], ["N", 0.8333, 0.5, 0.1022], ["N", 0.0, 0.8333, 0.1022], ["N", 1.0, 0.3333, 0.1022], ["Ga", 0.1667, 0.6667, 0.1364], ["Ga", 0.3333, 1.0, 0.1364], ["Ga", 0.1667, 0.1667, 0.1364], ["Ga", 0.3333, 0.5, 0.1364], ["Ga", 0.5, 0.8333, 0.1364], ["Ga", 0.5, 0.3333, 0.1364], ["Ga", 0.6667, 0.6667, 0.1364], ["Ga", 0.8333, 1.0, 0.1364], ["Ga", 0.6667, 0.1667, 0.1364], ["Ga", 0.8333, 0.5, 0.1364], ["Ga", 0.0, 0.8333, 0.1364], ["Ga", 1.0, 0.3333, 0.1364], ["N", 0.0, 0.5, 0.1477], ["N", 0.1667, 0.8333, 0.1477], ["N", 0.0, 0.0, 0.1477], ["N", 0.1667, 0.3333, 0.1477], ["N", 0.3333, 0.6667, 0.1477], ["N", 0.3333, 0.1667, 0.1477], ["N", 0.5, 0.5, 0.1477], ["N", 0.6667, 0.8333, 0.1477], ["N", 0.5, 0.0, 0.1477], ["N", 0.6667, 0.3333, 0.1477], ["N", 0.8333, 0.6667, 0.1477], ["N", 0.8333, 0.1667, 0.1477], ["Ga", 0.0, 0.5, 0.1819], ["Ga", 0.1667, 0.8333, 0.1819], ["Ga", 0.0, 0.0, 0.1819], ["Ga", 0.1667, 0.3333, 0.1819], ["Ga", 0.3333, 0.6667, 0.1819], ["Ga", 0.3333, 0.1667, 0.1819], ["Ga", 0.5, 0.5, 0.1819], ["Ga", 0.6667, 0.8333, 0.1819], ["Ga", 0.5, 0.0, 0.1819], ["Ga", 0.6667, 0.3333, 0.1819], ["Ga", 0.8333, 0.6667, 0.1819], ["Ga", 0.8333, 0.1667, 0.1819], ["N", 0.1667, 0.6667, 0.1931], ["N", 0.3333, 1.0, 0.1931], ["N", 0.1667, 0.1667, 0.1931], ["N", 0.3333, 0.5, 0.1931], ["N", 0.5, 0.8333, 0.1931], ["N", 0.5, 0.3333, 0.1931], ["N", 0.6667, 0.6667, 0.1931], ["N", 0.8333, 1.0, 0.1931], ["N", 0.6667, 0.1667, 0.1931], ["N", 0.8333, 0.5, 0.1931], ["N", 0.0, 0.8333, 0.1931], ["N", 1.0, 0.3333, 0.1931], ["H", 0.3333, 1.0, 0.211], ["H", 0.1667, 0.1667, 0.211], ["H", 0.3333, 0.5, 0.211], ["H", 0.5, 0.8333, 0.211], ["H", 0.6667, 0.6667, 0.211], ["H", 0.6667, 0.1667, 0.211], ["H", 0.8333, 0.5, 0.211], ["H", 0.0, 0.8333, 0.211], ["H", 1.0, 0.3333, 0.211], ["O", 0.0138, 0.4926, 0.9657], ["Sr", 0.1568, 0.9523, 0.9432], ["Sr", 0.5582, 0.9411, 0.8913], ["Ba", 0.811, 0.8193, 0.5976], ["Ba", 0.7875, 0.2136, 0.5458], ["Ba", 0.7706, 0.5915, 0.5438], ["O", 0.3175, 0.4344, 0.6268], ["O", 0.9063, 0.3863, 0.5789], ["Ba", 0.4219, 0.562, 0.8896], ["Ba", 0.8026, 0.481, 0.6063], ["Ba", 0.1095, 0.6209, 0.5539], ["O", 0.8727, 0.9153, 0.6928], ["O", 0.7699, 0.1154, 0.9655], ["O", 0.5833, 0.1633, 0.864], ["O", 0.5499, 0.9939, 0.5248], ["Sr", 0.8533, 0.4811, 0.7268], ["Sr", 0.5398, 0.108, 0.9551], ["O", 0.9917, 0.4346, 0.5231], ["O", 0.3554, 0.7912, 0.8691], ["Ba", 0.8845, 0.0658, 0.7259], ["Ba", 0.3228, 0.8161, 0.7763], ["O", 0.6323, 0.0659, 0.6838], ["O", 0.227, 0.8246, 0.6939], ["Ba", 0.2866, 0.5851, 0.6552], ["Ba", 0.7155, 0.7521, 0.77], ["Ba", 0.5528, 0.7809, 0.544], ["O", 0.1281, 0.8212, 0.5253], ["O", 0.0054, 0.0219, 0.964], ["O", 0.7284, 0.2418, 0.7424], ["O", 0.7692, 0.5434, 0.6902], ["O", 0.5431, 0.8718, 0.8035], ["O", 0.6584, 0.2741, 0.8041], ["Ba", 0.3976, 0.156, 0.8907], ["Ba", 0.8098, 0.2822, 0.6641], ["Ba", 0.0173, 0.283, 0.9433], ["O", 0.2877, 0.1489, 0.5257], ["Sr", 0.6564, 0.8892, 0.664], ["O", 0.6229, 0.571, 0.5798], ["Ba", 0.1876, 0.7924, 0.6091], ["Ba", 0.7327, 0.1085, 0.7858], ["O", 0.8014, 0.6868, 0.968], ["O", 0.8614, 0.108, 0.6368], ["O", 0.1, 0.6653, 0.7454], ["O", 0.2541, 0.3621, 0.5707], ["O", 0.4407, 0.8391, 0.6379], ["Ba", 0.0386, 0.9751, 0.5443], ["Sr", 0.252, 0.6367, 0.9498], ["O", 0.0305, 0.4789, 0.6913], ["O", 0.8948, 0.1052, 0.8145], ["Ba", 0.3763, 0.2263, 0.614], ["O", 0.4274, 0.3629, 0.9118], ["O", 0.614, 0.7717, 0.9115], ["O", 0.9605, 0.9599, 0.7572], ["Sr", 0.6824, 0.8166, 0.8317], ["Ba", 0.5599, 0.2917, 0.7656], ["O", 0.1958, 0.8571, 0.808], ["Ba", 0.1041, 0.6513, 0.8848], ["O", 0.6164, 0.2996, 0.6352], ["O", 0.3477, 0.1532, 0.9667], ["O", 0.3601, 0.7748, 0.5767], ["Sr", 0.4056, 0.5673, 0.5922], ["Ba", 0.3951, 0.0, 0.6646], ["Sr", 0.2159, 0.3932, 0.532], ["O", 0.1471, 0.5074, 0.9155], ["Ba", 0.4198, 0.9478, 0.8347], ["O", 0.7542, 0.9689, 0.8659], ["O", 0.6954, 0.552, 0.7465], ["O", 0.6587, 0.3418, 0.5273], ["Ba", 0.5823, 0.0147, 0.6023], ["Ba", 0.0391, 0.3164, 0.6073], ["Sr", 0.686, 0.6901, 0.7107], ["O", 0.8445, 0.7716, 0.8089], ["O", 0.3774, 0.0201, 0.7501], ["O", 0.4398, 0.0257, 0.9194], ["Ba", 0.6099, 0.5213, 0.6566], ["O", 0.2166, 0.8211, 0.9675], ["O", 0.5084, 0.6518, 0.6804], ["O", 0.2341, 0.3946, 0.9676], ["O", 0.0389, 0.5469, 0.6294], ["O", 0.9206, 0.5197, 0.8501], ["O", 0.4905, 0.5079, 0.5249], ["O", 0.6583, 0.3569, 0.9649], ["Ba", 0.6652, 0.4078, 0.8441], ["O", 0.815, 0.7391, 0.6387], ["O", 0.9852, 0.7706, 0.5751], ["O", 0.9657, 0.132, 0.5143], ["O", 0.2153, 0.9981, 0.6341], ["Ba", 0.9946, 0.9898, 0.6536], ["Sr", 0.558, 0.028, 0.7243], ["Ba", 0.8069, 0.7874, 0.8853], ["Ba", 0.8438, 0.2043, 0.8498], ["Ba", 0.2348, 0.6289, 0.7147], ["Sr", 0.447, 0.387, 0.9516], ["O", 0.7296, 0.9678, 0.5744], ["Ba", 0.0456, 0.0087, 0.7999], ["Sr", 0.8736, 0.5642, 0.9444], ["O", 0.6479, 0.8773, 0.737], ["O", 0.4486, 0.133, 0.5784], ["Sr", 0.4569, 0.3207, 0.5529], ["O", 0.4981, 0.7229, 0.9771], ["O", 0.6146, 0.6104, 0.8592], ["O", 0.308, 0.6446, 0.5249], ["Ba", 0.7416, 0.8595, 0.9495], ["Ba", 0.9974, 0.6676, 0.6696], ["O", 0.7939, 0.7945, 0.5149], ["Ba", 0.1307, 0.8972, 0.7327], ["Ba", 0.9687, 0.6358, 0.8103], ["O", 0.9919, 0.7615, 0.9153], ["Sr", 0.3607, 0.9687, 0.5468]]}, "structure_after_r2scan": {"lattice_angstrom": [[9.567, 5.524, 0.0], [-9.567, 5.524, 0.0], [0.0, 0.0, 57.104]], "sites_fractional": [["Ga", 0.0006, 0.497, 0.4934], ["Ga", 0.1633, 0.8333, 0.4935], ["Ga", 0.9911, 0.0136, 0.4899], ["Ga", 0.1615, 0.3279, 0.4821], ["Ga", 0.3292, 0.6681, 0.4935], ["Ga", 0.3315, 0.1618, 0.4935], ["Ga", 0.4966, 0.4954, 0.4931], ["Ga", 0.6779, 0.8241, 0.4896], ["Ga", 0.5144, 0.002, 0.4937], ["Ga", 0.6675, 0.3383, 0.4953], ["Ga", 0.8328, 0.6867, 0.4896], ["Ga", 0.8505, 0.1649, 0.4905], ["N", 0.1635, 0.6673, 0.4809], ["N", 0.3396, 0.9975, 0.4822], ["N", 0.1695, 0.1641, 0.4786], ["N", 0.3305, 0.4992, 0.4806], ["N", 0.5056, 0.8289, 0.4818], ["N", 0.4978, 0.3288, 0.4815], ["N", 0.6564, 0.6531, 0.4778], ["N", 0.824, 0.9942, 0.477], ["N", 0.6801, 0.1748, 0.4824], ["N", 0.8358, 0.5107, 0.4829], ["N", 0.0046, 0.8475, 0.4802], ["N", 0.9988, 0.3358, 0.4777], ["Ga", 0.166, 0.6668, 0.4469], ["Ga", 0.3344, 0.9993, 0.4474], ["Ga", 0.168, 0.1636, 0.4447], ["Ga", 0.3369, 0.5038, 0.4458], ["Ga", 0.5008, 0.8332, 0.447], ["Ga", 0.5, 0.3327, 0.4472], ["Ga", 0.6651, 0.6646, 0.4448], ["Ga", 0.8319, 0.9993, 0.4442], ["Ga", 0.6682, 0.1683, 0.4473], ["Ga", 0.8331, 0.5008, 0.4474], ["Ga", 0.0018, 0.8352, 0.446], ["Ga", 0.9971, 0.3341, 0.4442], ["N", 0.0, 0.5, 0.4347], ["N", 0.1667, 0.8333, 0.4347], ["N", 0.0, 0.0, 0.4347], ["N", 0.1667, 0.3333, 0.4347], ["N", 0.3333, 0.6667, 0.4347], ["N", 0.3333, 0.1667, 0.4347], ["N", 0.5, 0.5, 0.4347], ["N", 0.6667, 0.8333, 0.4347], ["N", 0.5, 0.0, 0.4347], ["N", 0.6667, 0.3333, 0.4347], ["N", 0.8333, 0.6667, 0.4347], ["N", 0.8333, 0.1667, 0.4347], ["Ga", 0.0, 0.5, 0.4004], ["Ga", 0.1667, 0.8333, 0.4004], ["Ga", 0.0, 0.0, 0.4004], ["Ga", 0.1667, 0.3333, 0.4004], ["Ga", 0.3333, 0.6667, 0.4004], ["Ga", 0.3333, 0.1667, 0.4004], ["Ga", 0.5, 0.5, 0.4004], ["Ga", 0.6667, 0.8333, 0.4004], ["Ga", 0.5, 0.0, 0.4004], ["Ga", 0.6667, 0.3333, 0.4004], ["Ga", 0.8333, 0.6667, 0.4004], ["Ga", 0.8333, 0.1667, 0.4004], ["N", 0.1667, 0.6667, 0.3892], ["N", 0.3333, 1.0, 0.3892], ["N", 0.1667, 0.1667, 0.3892], ["N", 0.3333, 0.5, 0.3892], ["N", 0.5, 0.8333, 0.3892], ["N", 0.5, 0.3333, 0.3892], ["N", 0.6667, 0.6667, 0.3892], ["N", 0.8333, 1.0, 0.3892], ["N", 0.6667, 0.1667, 0.3892], ["N", 0.8333, 0.5, 0.3892], ["N", 0.0, 0.8333, 0.3892], ["N", 1.0, 0.3333, 0.3892], ["Ga", 0.1667, 0.6667, 0.3549], ["Ga", 0.3333, 1.0, 0.3549], ["Ga", 0.1667, 0.1667, 0.3549], ["Ga", 0.3333, 0.5, 0.3549], ["Ga", 0.5, 0.8333, 0.3549], ["Ga", 0.5, 0.3333, 0.3549], ["Ga", 0.6667, 0.6667, 0.3549], ["Ga", 0.8333, 1.0, 0.3549], ["Ga", 0.6667, 0.1667, 0.3549], ["Ga", 0.8333, 0.5, 0.3549], ["Ga", 0.0, 0.8333, 0.3549], ["Ga", 1.0, 0.3333, 0.3549], ["N", 0.0, 0.5, 0.3437], ["N", 0.1667, 0.8333, 0.3437], ["N", 0.0, 0.0, 0.3437], ["N", 0.1667, 0.3333, 0.3437], ["N", 0.3333, 0.6667, 0.3437], ["N", 0.3333, 0.1667, 0.3437], ["N", 0.5, 0.5, 0.3437], ["N", 0.6667, 0.8333, 0.3437], ["N", 0.5, 0.0, 0.3437], ["N", 0.6667, 0.3333, 0.3437], ["N", 0.8333, 0.6667, 0.3437], ["N", 0.8333, 0.1667, 0.3437], ["Ga", 0.0, 0.5, 0.3094], ["Ga", 0.1667, 0.8333, 0.3094], ["Ga", 0.0, 0.0, 0.3094], ["Ga", 0.1667, 0.3333, 0.3094], ["Ga", 0.3333, 0.6667, 0.3094], ["Ga", 0.3333, 0.1667, 0.3094], ["Ga", 0.5, 0.5, 0.3094], ["Ga", 0.6667, 0.8333, 0.3094], ["Ga", 0.5, 0.0, 0.3094], ["Ga", 0.6667, 0.3333, 0.3094], ["Ga", 0.8333, 0.6667, 0.3094], ["Ga", 0.8333, 0.1667, 0.3094], ["N", 0.1667, 0.6667, 0.2982], ["N", 0.3333, 1.0, 0.2982], ["N", 0.1667, 0.1667, 0.2982], ["N", 0.3333, 0.5, 0.2982], ["N", 0.5, 0.8333, 0.2982], ["N", 0.5, 0.3333, 0.2982], ["N", 0.6667, 0.6667, 0.2982], ["N", 0.8333, 1.0, 0.2982], ["N", 0.6667, 0.1667, 0.2982], ["N", 0.8333, 0.5, 0.2982], ["N", 0.0, 0.8333, 0.2982], ["N", 1.0, 0.3333, 0.2982], ["H", 0.3333, 1.0, 0.2803], ["H", 0.1667, 0.1667, 0.2803], ["H", 0.3333, 0.5, 0.2803], ["H", 0.5, 0.8333, 0.2803], ["H", 0.6667, 0.6667, 0.2803], ["H", 0.6667, 0.1667, 0.2803], ["H", 0.8333, 0.5, 0.2803], ["H", 0.0, 0.8333, 0.2803], ["H", 1.0, 0.3333, 0.2803], ["Ga", 0.0017, 0.4959, 0.9977], ["Ga", 0.1749, 0.8278, 0.9981], ["Ga", 0.9997, 0.0018, 0.9959], ["Ga", 0.1727, 0.3389, 0.998], ["Ga", 0.3526, 0.6733, 0.0016], ["Ga", 0.3274, 0.1638, 0.9983], ["Ga", 0.5004, 0.5039, 0.0065], ["Ga", 0.6452, 0.8203, 0.0021], ["Ga", 0.4989, 0.0063, 0.0092], ["Ga", 0.6687, 0.3447, 0.9965], ["Ga", 0.8337, 0.6723, 0.9987], ["Ga", 0.8194, 0.1535, 0.9965], ["N", 0.1737, 0.6608, 0.0104], ["N", 0.3291, 0.0011, 0.0121], ["N", 0.1644, 0.1681, 0.0101], ["N", 0.3331, 0.5008, 0.0132], ["N", 0.4988, 0.8424, 0.0152], ["N", 0.4982, 0.3335, 0.0105], ["N", 0.6678, 0.668, 0.013], ["N", 0.824, 0.9894, 0.0094], ["N", 0.6671, 0.176, 0.0107], ["N", 0.8365, 0.5039, 0.0099], ["N", 0.0074, 0.8363, 0.0092], ["N", 0.9942, 0.323, 0.009], ["Ga", 0.1666, 0.6655, 0.0446], ["Ga", 0.329, 0.9997, 0.0462], ["Ga", 0.1655, 0.1667, 0.0442], ["Ga", 0.3309, 0.499, 0.0467], ["Ga", 0.4998, 0.8326, 0.0482], ["Ga", 0.4999, 0.331, 0.0453], ["Ga", 0.6692, 0.668, 0.0467], ["Ga", 0.8337, 0.9996, 0.0441], ["Ga", 0.6714, 0.1719, 0.0456], ["Ga", 0.8344, 0.501, 0.0442], ["Ga", 0.0013, 0.8347, 0.0439], ["Ga", 0.9994, 0.3319, 0.0438], ["N", 0.0, 0.5, 0.0567], ["N", 0.1667, 0.8333, 0.0567], ["N", 0.0, 0.0, 0.0567], ["N", 0.1667, 0.3333, 0.0567], ["N", 0.3333, 0.6667, 0.0567], ["N", 0.3333, 0.1667, 0.0567], ["N", 0.5, 0.5, 0.0567], ["N", 0.6667, 0.8333, 0.0567], ["N", 0.5, 0.0, 0.0567], ["N", 0.6667, 0.3333, 0.0567], ["N", 0.8333, 0.6667, 0.0567], ["N", 0.8333, 0.1667, 0.0567], ["Ga", 0.0, 0.5, 0.091], ["Ga", 0.1667, 0.8333, 0.091], ["Ga", 0.0, 0.0, 0.091], ["Ga", 0.1667, 0.3333, 0.091], ["Ga", 0.3333, 0.6667, 0.091], ["Ga", 0.3333, 0.1667, 0.091], ["Ga", 0.5, 0.5, 0.091], ["Ga", 0.6667, 0.8333, 0.091], ["Ga", 0.5, 0.0, 0.091], ["Ga", 0.6667, 0.3333, 0.091], ["Ga", 0.8333, 0.6667, 0.091], ["Ga", 0.8333, 0.1667, 0.091], ["N", 0.1667, 0.6667, 0.1022], ["N", 0.3333, 1.0, 0.1022], ["N", 0.1667, 0.1667, 0.1022], ["N", 0.3333, 0.5, 0.1022], ["N", 0.5, 0.8333, 0.1022], ["N", 0.5, 0.3333, 0.1022], ["N", 0.6667, 0.6667, 0.1022], ["N", 0.8333, 1.0, 0.1022], ["N", 0.6667, 0.1667, 0.1022], ["N", 0.8333, 0.5, 0.1022], ["N", 0.0, 0.8333, 0.1022], ["N", 1.0, 0.3333, 0.1022], ["Ga", 0.1667, 0.6667, 0.1364], ["Ga", 0.3333, 1.0, 0.1364], ["Ga", 0.1667, 0.1667, 0.1364], ["Ga", 0.3333, 0.5, 0.1364], ["Ga", 0.5, 0.8333, 0.1364], ["Ga", 0.5, 0.3333, 0.1364], ["Ga", 0.6667, 0.6667, 0.1364], ["Ga", 0.8333, 1.0, 0.1364], ["Ga", 0.6667, 0.1667, 0.1364], ["Ga", 0.8333, 0.5, 0.1364], ["Ga", 0.0, 0.8333, 0.1364], ["Ga", 1.0, 0.3333, 0.1364], ["N", 0.0, 0.5, 0.1477], ["N", 0.1667, 0.8333, 0.1477], ["N", 0.0, 0.0, 0.1477], ["N", 0.1667, 0.3333, 0.1477], ["N", 0.3333, 0.6667, 0.1477], ["N", 0.3333, 0.1667, 0.1477], ["N", 0.5, 0.5, 0.1477], ["N", 0.6667, 0.8333, 0.1477], ["N", 0.5, 0.0, 0.1477], ["N", 0.6667, 0.3333, 0.1477], ["N", 0.8333, 0.6667, 0.1477], ["N", 0.8333, 0.1667, 0.1477], ["Ga", 0.0, 0.5, 0.1819], ["Ga", 0.1667, 0.8333, 0.1819], ["Ga", 0.0, 0.0, 0.1819], ["Ga", 0.1667, 0.3333, 0.1819], ["Ga", 0.3333, 0.6667, 0.1819], ["Ga", 0.3333, 0.1667, 0.1819], ["Ga", 0.5, 0.5, 0.1819], ["Ga", 0.6667, 0.8333, 0.1819], ["Ga", 0.5, 0.0, 0.1819], ["Ga", 0.6667, 0.3333, 0.1819], ["Ga", 0.8333, 0.6667, 0.1819], ["Ga", 0.8333, 0.1667, 0.1819], ["N", 0.1667, 0.6667, 0.1931], ["N", 0.3333, 1.0, 0.1931], ["N", 0.1667, 0.1667, 0.1931], ["N", 0.3333, 0.5, 0.1931], ["N", 0.5, 0.8333, 0.1931], ["N", 0.5, 0.3333, 0.1931], ["N", 0.6667, 0.6667, 0.1931], ["N", 0.8333, 1.0, 0.1931], ["N", 0.6667, 0.1667, 0.1931], ["N", 0.8333, 0.5, 0.1931], ["N", 0.0, 0.8333, 0.1931], ["N", 1.0, 0.3333, 0.1931], ["H", 0.3333, 1.0, 0.211], ["H", 0.1667, 0.1667, 0.211], ["H", 0.3333, 0.5, 0.211], ["H", 0.5, 0.8333, 0.211], ["H", 0.6667, 0.6667, 0.211], ["H", 0.6667, 0.1667, 0.211], ["H", 0.8333, 0.5, 0.211], ["H", 0.0, 0.8333, 0.211], ["H", 1.0, 0.3333, 0.211], ["O", 0.0106, 0.494, 0.966], ["Sr", 0.1502, 0.9437, 0.9429], ["Sr", 0.5266, 0.9246, 0.8934], ["Ba", 0.8113, 0.8517, 0.5973], ["Ba", 0.7869, 0.2204, 0.5466], ["Ba", 0.7568, 0.6009, 0.5453], ["O", 0.295, 0.4616, 0.6269], ["O", 0.8826, 0.3994, 0.5798], ["Ba", 0.3837, 0.5504, 0.8884], ["Ba", 0.7953, 0.5172, 0.607], ["Ba", 0.0943, 0.6262, 0.5548], ["O", 0.8451, 0.9485, 0.693], ["O", 0.7592, 0.1071, 0.966], ["O", 0.5467, 0.1469, 0.8639], ["O", 0.5503, 0.0019, 0.5249], ["Sr", 0.8427, 0.5165, 0.7266], ["Sr", 0.5218, 0.0968, 0.955], ["O", 0.9992, 0.4378, 0.5233], ["O", 0.3278, 0.7614, 0.8719], ["Ba", 0.8555, 0.096, 0.7275], ["Ba", 0.2904, 0.8431, 0.7771], ["O", 0.6052, 0.1041, 0.6855], ["O", 0.2061, 0.8709, 0.6943], ["Ba", 0.2674, 0.6198, 0.6549], ["Ba", 0.6889, 0.7783, 0.7698], ["Ba", 0.5522, 0.7933, 0.5458], ["O", 0.1285, 0.8249, 0.5251], ["O", 0.9995, 0.018, 0.9643], ["O", 0.7152, 0.2716, 0.7435], ["O", 0.7496, 0.5694, 0.6888], ["O", 0.5121, 0.8953, 0.8061], ["O", 0.6736, 0.345, 0.8039], ["Ba", 0.3609, 0.1384, 0.8903], ["Ba", 0.7835, 0.3247, 0.6667], ["Ba", 0.0082, 0.2756, 0.9433], ["O", 0.2911, 0.1481, 0.525], ["Sr", 0.6311, 0.928, 0.6661], ["O", 0.6236, 0.6099, 0.5803], ["Ba", 0.1938, 0.833, 0.6088], ["Ba", 0.7041, 0.137, 0.7895], ["O", 0.7961, 0.6789, 0.9681], ["O", 0.8293, 0.1447, 0.6373], ["O", 0.0841, 0.7036, 0.7447], ["O", 0.2647, 0.3624, 0.5708], ["O", 0.4202, 0.8859, 0.6388], ["Ba", 0.0455, 0.9837, 0.5441], ["Sr", 0.2472, 0.6322, 0.9486], ["O", 0.019, 0.5223, 0.6908], ["O", 0.8475, 0.0962, 0.8184], ["Ba", 0.351, 0.2505, 0.6124], ["O", 0.3858, 0.3403, 0.911], ["O", 0.5714, 0.75, 0.914], ["O", 0.934, 0.987, 0.7586], ["Sr", 0.6649, 0.8403, 0.8327], ["Ba", 0.554, 0.3358, 0.7656], ["O", 0.1549, 0.8615, 0.8102], ["Ba", 0.0721, 0.638, 0.8858], ["O", 0.5989, 0.333, 0.6345], ["O", 0.3392, 0.1511, 0.9669], ["O", 0.338, 0.7666, 0.5759], ["Sr", 0.3928, 0.5797, 0.5915], ["Ba", 0.3733, 0.0469, 0.665], ["Sr", 0.2203, 0.4078, 0.5329], ["O", 0.1194, 0.4937, 0.9162], ["Ba", 0.3684, 0.9219, 0.8377], ["O", 0.7371, 0.9714, 0.8713], ["O", 0.6772, 0.5825, 0.7453], ["O", 0.6602, 0.349, 0.5272], ["Ba", 0.5955, 0.0654, 0.6061], ["Ba", 0.0182, 0.3492, 0.6112], ["Sr", 0.6649, 0.7193, 0.71], ["O", 0.8112, 0.7807, 0.8091], ["O", 0.3559, 0.0559, 0.7525], ["O", 0.4037, 0.0124, 0.9202], ["Ba", 0.5884, 0.5543, 0.6556], ["O", 0.2297, 0.8266, 0.968], ["O", 0.4883, 0.6852, 0.6799], ["O", 0.2286, 0.3942, 0.9676], ["O", 0.0287, 0.5824, 0.6292], ["O", 0.8825, 0.5116, 0.8534], ["O", 0.4886, 0.5091, 0.5248], ["O", 0.65, 0.3487, 0.9647], ["Ba", 0.629, 0.4066, 0.8458], ["O", 0.7971, 0.7737, 0.6387], ["O", 0.9774, 0.783, 0.5742], ["O", 0.9696, 0.1363, 0.514], ["O", 0.1848, 0.0287, 0.6337], ["Ba", 0.9668, 0.0225, 0.6542], ["Sr", 0.5327, 0.062, 0.7259], ["Ba", 0.7735, 0.7742, 0.8867], ["Ba", 0.8117, 0.2061, 0.8541], ["Ba", 0.2243, 0.6769, 0.714], ["Sr", 0.4326, 0.3803, 0.9502], ["O", 0.7186, 0.9935, 0.5752], ["Ba", 0.0157, 0.0127, 0.8014], ["Sr", 0.862, 0.5518, 0.944], ["O", 0.6194, 0.9041, 0.7371], ["O", 0.4193, 0.1265, 0.5797], ["Sr", 0.4505, 0.3141, 0.5521], ["O", 0.4985, 0.7149, 0.9776], ["O", 0.5891, 0.614, 0.86], ["O", 0.3121, 0.6558, 0.5251], ["Ba", 0.7334, 0.8486, 0.949], ["Ba", 0.9814, 0.7077, 0.6689], ["O", 0.794, 0.7994, 0.515], ["Ba", 0.1108, 0.9354, 0.7332], ["Ba", 0.9181, 0.6272, 0.8117], ["O", 0.973, 0.7539, 0.9166], ["Sr", 0.3573, 0.9634, 0.5479]]}, "definitions": "The barrier for holes is the channel's valence edge less the insulator's, and that for electrons is the insulator's conduction edge less the channel's. By our own rule, the glass's valence edge passes over one filled level for every 20 anions, which in oxides usually puts it 0.2 to 0.7 eV under the highest, and with nitrogen can put it further. Its conduction edge passes over up to as many empty levels that are spread over fewer than ten atoms.", "run_times": ["r²SCAN and HSE06 on the channel's crystal (4 atoms): 11 s on 16 vCPUs (Intel Xeon).", "melt, quench and vibrations of the glass with PET-MAD, 6 runs (92 atoms): 1,122 to 1,205 s each on 4 vCPUs (AMD EPYC, Intel Xeon).", "r²SCAN relaxation of the glass in the DFT code, 6 runs (92 atoms): 292 to 1,151 s each on 16 vCPUs (AMD EPYC, Intel Xeon).", "levels of the glass in the DFT code, once with HSE06 and twice with dielectric-dependent PBE0, 6 runs (92 atoms): 361 to 1,125 s each on 16 vCPUs (AMD EPYC, Intel Xeon).", "melt and quench of the insulator on the channel with PET-MAD, 10 runs (277 atoms): 1,008 to 3,112 s each on 16 vCPUs (AMD EPYC).", "r²SCAN relaxation of the stack in the DFT code, 10 runs (367 atoms): 576 to 1,759 s each on 16 vCPUs (AMD EPYC, Intel Xeon)."]}